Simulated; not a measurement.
{"formula": "Ba2YSnO6", "space_group": "Fm-3m", "property": "electric field gradients and quadrupole couplings", "method": {"name": "r²SCAN", "program": "dft", "known_error": "In our tests on 74 crystals, none a known magnet or with a U, 83 quadrupole couplings lay typically 10% from the measured ones, but small ones can be far off, and in four salts with nearly degenerate d orbitals Fe's Mössbauer splittings were mostly 1.6 to 3 times too large."}, "notes": ["The gradients are for atoms at rest. Vzz is the tensor's principal value of largest size. A coupling is the size of eQVzz/h, for the isotope's tabulated quadrupole moment Q (Stone, IAEA, INDC(NDS)-0833, 2021).", "Spin–orbit coupling is left out, which can move the gradients at and beside Sn. In our tests it moved some heavy elements' by next to nothing, and Bi's in Bi₂Se₃ by over half.", "The gradients are those of the magnetic state, whose order, uneven filling of the orbitals or slight distortion can give a site a gradient or an asymmetry that the structure's symmetry forbids. Where it makes a site's atoms differ, the largest is given. An NQR line leaves out the hyperfine field of that order, which would split it.", "The remaining notes are on the crystal's structure and ground state.", "r²SCAN can give a metal moments that are too large, or that the real one lacks, and can choose the wrong order."], "caution": "The crystal's structure or ground state is in some doubt; see the notes after the results.", "structure": {"cell": {"a": 8.544}, "sites": [["Ba", "8c", 0.25, 0.25, 0.25], ["Y", "4a", 0, 0, 0], ["Sn", "4b", 0.5, 0.5, 0.5], ["O", "24e", 0.2596, 0, 0]], "relaxed_in": "r²SCAN", "starting_structure": "a calculated one from the Open Quantum Materials Database"}, "values": {"sites": {"Ba": {"Vzz_1e21_V_per_m2": 0.0}, "Y": {"Vzz_1e21_V_per_m2": 0.0}, "Sn": {"Vzz_1e21_V_per_m2": 0.0}, "O": {"Vzz_1e21_V_per_m2": 1.25, "asymmetry": 0.0, "Vzz_axis": "along ⟨100⟩ (along its bonds to Sn and Y)", "isotope": "17O", "quadrupole_coupling_size_MHz": 0.772, "highest_NQR_line_MHz": 0.232}}}, "ground_state": {"method": "r²SCAN", "program": "dft", "energy_above_hull_meV_per_atom": 59, "magnetic_order": "ferromagnetic"}, "notes_on_the_results": {"notes": ["Among the atoms of O, Vzz lies along 3 different directions.", "By Löwdin's projections, O's p orbital along the axis of Vzz holds 1.62 electrons, and the two across it 1.68 each on average. These counts move charge from anions to cations, so they compare only between sites with like neighbours, and to about 0.03 electron. In our tests an imbalance of under 0.2 electron followed the gradient poorly.", "The remaining notes are on the crystal's structure and ground state.", "The crystal's carriers and moments are those of holes in its anions' p bands. A functional without exact exchange spreads such holes too far, and so can a hybrid on the same symmetric structure. A real crystal would probably trap them, on single anions or in bonds between two, and not be a magnetic metal."]}, "run_times": {"this_property": ["r²SCAN single point with electric field gradients, 2 runs (10 atoms, spin-polarised): 17 s (11×11×11 k-mesh) and 24 s (14×14×14 k-mesh) on 16 vCPUs (AMD EPYC).", "r²SCAN single point (10 atoms, 8×8×8 k-mesh, spin-polarised): 28 s on 4 vCPUs (AMD EPYC).", "Together these used 13 vCPU-minutes."]}}